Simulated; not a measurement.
{"formula": "La2Cu2Au", "space_group": "C2/m", "property": "optical response and colour of a metal", "method": {"name": "r²SCAN", "program": "dft", "known_error": "In our tests on 21 metals, its reflectance near 633 nm missed the measured one by 4 percentage points in the median, but by 19 to 28 in copper, TiN and AuAl₂, and in an earlier test by 38 in VN."}, "notes": ["The spectrum is that of independent particles, without local fields or spin–orbit coupling. The free electrons' damping isn't calculated, but taken as 0.1 eV. The transitions between bands are smeared by 0.1 eV, and their lifetimes, which would smooth peaks and dips, are left out.", "A reflectance is a flat surface's at normal incidence, and the colour is that of its mirror reflection in daylight. They and ε are means over polarisations. The film is free-standing and has that mean ε, and the sunlight is AM1.5G. The sphere is far smaller than the wavelength, and a value for a range is a mean over photon energy.", "r²SCAN puts the filled d bands of Cu and Au too high, so any transitions from them begin too low, in a true metal by some tenths of an eV. r²SCAN misplaces the f levels of La, so the transitions from or to them are unreliable.", "The lowest plasmon is taken as the first energy at which ε₁ rises through zero with an ε₂ under 2, or under 5 if that zero is sharp. The strongest peak of energy loss can lie far higher. Over 8 eV ε₁ often grazes zero, so the plasmon can be many eV wide, and another zero could have counted. Its energy hasn't been tested against measurement."], "values": {"unscreened_plasma_energy_of_free_electrons_eV": 3.17, "least_unscreened_plasma_energy_over_polarisations_eV": 2.69, "polarisation_of_plasmon_and_onset": "in the direction in which the crystal conducts best", "lowest_plasmon_eV": 11.39, "interband_onset_eV": null, "reflectance_percent": {"450 nm": 42, "550 nm": 55, "633 nm": 65, "650 nm": 66}, "permittivity_at_633_nm": {"ε1": -8.8, "ε2": 11}, "interband_ε2": {"0.5 eV": 88, "0.75 eV": 59, "1 eV": 47, "1.25 eV": 35, "1.5 eV": 21, "2 eV": 11, "3 eV": 9.2, "5 eV": 4.8}, "plasmonic_quality_−ε1/ε2_at_633_nm": 0.79, "colour_CIELAB": {"L*": 79, "a*": 3, "b*": 13, "C*": 14}, "sunlight_absorbed_by_an_opaque_piece_percent": 36, "daylight_through_a_10_nm_film_percent": 40, "width_of_hyperbolic_range_eV": 0.0, "absorption_of_a_small_sphere_in_water_um2_per_um3": {"400 to 700 nm": 26, "700 to 1350 nm": 4.5}, "mean_interband_ε2_from_800_to_2500_nm": 47}, "structure": {"cell": {"a": 10.654, "b": 4.405, "c": 11.397, "beta": 117.1}, "sites": [["La", "4i", 0.0456, 0, 0.3583], ["La", "4i", 0.1977, 0, 0.111], ["Cu", "4i", 0.3743, 0, 0.427], ["Cu", "4i", 0.4864, 0, 0.1051], ["Au", "4i", 0.2665, 0, 0.6758]], "relaxed_in": "r²SCAN", "starting_structure": "a calculated one from the Alexandria database"}, "ground_state": {"method": "r²SCAN", "program": "dft", "energy_above_hull_meV_per_atom": 64, "magnetic_order": "none"}, "notes_on_the_results": {"notes": ["The free electrons' plasma energy is 3.17 eV (3.7 along b, 3.1 at 56° from a and 2.7 at 29° from c). The plasmon is given for light polarised in the direction in which the crystal conducts best. With the transitions between bands, the lowest plasmon lies at 11.39 eV, where that polarisation's ε₁ rises through zero and ε₂, with the free electrons' part, is 0.86.", "For light polarised in the direction in which the crystal conducts best, the ε₂ of the transitions between bands is already over 1 at 0.3 eV, the lowest energy that is looked at, so no onset is given. A clear window, in which it stays under 1 just above the plasmon, is looked for only where the plasmon lies under 5 eV.", "At 633 nm, depending on the polarisation, the reflectance runs from 61 to 68%, a contrast of 7 points.", "The absorption of a small sphere of it in water has no strong, clear peak between 0.5 and 5 eV, but rises to 86 μm² per μm³ by 5 eV. The sphere's plasmon needs ε₁ near −3.5 and a small ε₂.", "From 2.67 eV to 3.21 eV, ε₁ is negative for one polarisation and positive for another, and that is the widest of several such stretches. But to count as hyperbolic it has to be larger in size than ε₂ in both, and no such range is 0.05 eV wide. Within that stretch it comes nearest at 3.04 eV, where ε is −2.3 + 11i at 12° from a and 0.56 + 9.2i at 15° from c."]}, "run_times": {"this_property": ["r²SCAN single point with independent-particle optics (10 atoms, 288 k-points, 144-point k-mesh for the optics, 196 bands, k·p interpolation between the k-points): 52 s on 16 vCPUs (AMD EPYC)."]}}